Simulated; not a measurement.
{"formula": "Zr2Ru3Sb2", "space_group": "R3m", "property": "Raman spectrum", "method": {"name": "harmonic modes at Γ, from force constants, Born charges and Raman tensors by perturbation theory in r²SCAN, with Placzek's formula for a powder's areas at 532 nm and 300 K, off resonance", "program": "The DFT code, with our own scripts for the modes, their symmetries and their areas", "known_error": "In our tests on 40 insulators, half of 110 measured Raman lines were met within 1.4%, and nine in ten within 7%; the line of largest area was the one that is measured strongest in 8 of 10 crystals (whose spectra we took from memory), and no efficiency was set against a measured one."}, "notes": ["Strongest means of largest area. Widths aren't calculated, and a narrow line may stand taller.", "Only a few kinds of bond are examined in naming a mode's motion, so it may also stretch others.", "Stability away from Γ wasn't calculated.", "The values leave out spin–orbit coupling."], "caution": "Some of these results are doubtful; see the notes after them.", "structure": {"cell": {"a": 4.504, "c": 21.958}, "sites": [["Zr", "3a", 0, 0, 0], ["Zr", "3a", 0, 0, 0.4922], ["Ru", "3a", 0, 0, 0.1245], ["Ru", "3a", 0, 0, 0.6185], ["Ru", "3a", 0, 0, 0.8729], ["Sb", "3a", 0, 0, 0.2511], ["Sb", "3a", 0, 0, 0.7433]], "relaxed_in": "r²SCAN", "starting_structure": "a calculated one from the Open Quantum Materials Database"}, "values": {"lines_allowed_by_symmetry": 12, "strongest_line_cm-1": 122, "strongest_line_percent_of_area": 29, "strongest_line_efficiency_1e-9_per_cm_per_sr": 10000, "total_efficiency_1e-9_per_cm_per_sr": 34000, "lines": [{"frequency_cm-1": 122, "symmetry": "E", "area_percent_of_strongest": 100, "kinetic_energy_and_motion": "Sb 46%, Ru 42%"}, {"frequency_cm-1": 143, "symmetry": "E", "area_percent_of_strongest": 22, "kinetic_energy_and_motion": "Sb 37%, Zr 32%, Ru 31%"}, {"frequency_cm-1": 163, "symmetry": "A1", "area_percent_of_strongest": "<1", "kinetic_energy_and_motion": "Sb 88%"}, {"frequency_cm-1": 176, "symmetry": "A1", "area_percent_of_strongest": 11, "kinetic_energy_and_motion": "Sb 54%, Ru 46%; stretches Ru–Sb"}, {"frequency_cm-1": 182, "symmetry": "E", "area_percent_of_strongest": 9, "kinetic_energy_and_motion": "Zr 43%, Sb 34%, Ru 23%"}, {"frequency_cm-1": 188, "symmetry": "A1", "area_percent_of_strongest": 29, "kinetic_energy_and_motion": "Ru 57%, Zr 26%, Sb 17%"}, {"frequency_cm-1": 200, "symmetry": "E", "area_percent_of_strongest": 34, "kinetic_energy_and_motion": "Ru 80%, Zr 16%"}, {"frequency_cm-1": 202, "symmetry": "E", "area_percent_of_strongest": 19, "kinetic_energy_and_motion": "Ru 51%, Sb 42%; stretches Ru–Sb"}, {"frequency_cm-1": 206, "symmetry": "A1", "area_percent_of_strongest": 18, "kinetic_energy_and_motion": "Zr 66%, Ru 33%"}, {"frequency_cm-1": 215, "symmetry": "E", "area_percent_of_strongest": 22, "kinetic_energy_and_motion": "Zr 66%, Ru 30%"}, {"frequency_cm-1": 215, "symmetry": "A1", "area_percent_of_strongest": 5, "kinetic_energy_and_motion": "Ru 64%, Zr 31%"}, {"frequency_cm-1": 222, "symmetry": "A1", "area_percent_of_strongest": 74, "kinetic_energy_and_motion": "Ru 55%, Zr 44%"}], "optical_modes_by_where_symmetry_allows_them": {"Raman and infrared": "6A1 + 6E"}, "mean_electronic_permittivity": 23.66}, "ground_state": {"method": "r²SCAN", "program": "dft", "energy_above_hull_meV_per_atom": 0, "magnetic_order": "none"}, "notes_on_the_results": {"notes": ["The line at 222 cm⁻¹ is 74% as strong as the strongest, so the calculation's error could make them change places.", "For the three strongest lines, the sites with at least 15% of the kinetic energy are: Ru2 (24%), Sb1 (24%), Sb2 (22%) and Ru1 (17%) in the E line at 122 cm⁻¹; Zr1 (44%), Ru2 (24%) and Ru1 (19%) in the A1 line at 222 cm⁻¹; Ru3 (49%), Ru1 (17%) and Zr1 (16%) in the E line at 200 cm⁻¹. An element's sites are numbered in the structure's order.", "With a least direct gap of only 0.98 eV in r²SCAN, the Raman strengths are rough, and in our test a gap of 1.2 eV gave ZnO the wrong strongest line. They grow fast as a gap narrows, so any error in the gap shows in them, and a laser of 2.33 eV that is near the real gap, or above it, gives other strengths, by resonance.", "Polar modes are given at their transverse frequencies, with only the Raman area that is scattered within about 15 cm⁻¹ of those. Their longitudinal and oblique waves scatter at other frequencies, up to 271 cm⁻¹, and are left out of the lines, the total and the shares.", "The remaining notes are on the crystal's structure and ground state.", "Without spin–orbit coupling, a narrow gap in r²SCAN of a compound of Sb, Te, Hg or Tl can be too wide as well as too narrow."]}, "run_times": {"this_property": ["r²SCAN DFPT Γ-point phonons, permittivity and Born charges with their ground state (7 atoms, 196 k-points, further k-points of its own for the field's response): 42 s on 16 vCPUs (AMD EPYC).", "r²SCAN DFPT Raman tensors and χ⁽²⁾ with their ground state (7 atoms, 5×5×5 k-mesh, 9×9×9 k-mesh for the density and further k-points of its own for the field's response): 3.3 min on 16 vCPUs (AMD EPYC).", "Together these used 64 vCPU-minutes."]}}